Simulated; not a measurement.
{"title": "Further dissociation, on bare β-Si₃N₄(0001): first Ti(NMe₂)₄ dissociates at its bond to NMe₂; and in this step the fragment gives NMe₂ to the face", "sort": "further dissociation", "process": "Steps of this sort occur in chemical vapour and atomic layer deposition. These molecules and this surface are one of many combinations that were calculated for comparison, and need not be a working process.", "equation": "Ti(NMe₂)₃* → Ti(NMe₂)₂* + NMe₂*", "notation": "A star marks what is bound to the surface. NMe₂ is dimethylamido.", "surface": "bare β-Si₃N₄(0001), carrying the product of Ti(NMe₂)₄ → Ti(NMe₂)₃* + NMe₂*. Its Ti atom is bonded to three N of the face's own", "molecules": ["Ti(NMe₂)₄, tetrakis(dimethylamido)titanium (TDMAT)"], "series": [{"series": "on several surfaces: first Ti(NMe₂)₄ dissociates at its bond to NMe₂; and in this step the fragment gives NMe₂ to the face", "what_changes": "the surface", "here": "bare β-Si₃N₄(0001)"}, {"series": "on bare β-Si₃N₄(0001): first M(NMe₂)₄ dissociates at its bond to NMe₂; and in this step the fragment gives NMe₂ to the face", "what_changes": "the central atom M", "here": "Ti"}, {"series": "on bare β-Si₃N₄(0001): first TiL₄ dissociates at its bond to L; and in this step the fragment gives L to the face", "what_changes": "the ligand L", "here": "NMe₂"}, {"series": "on bare β-Si₃N₄(0001): Ti(NMe₂)₄ loses one NMe₂ after another, the first as it arrives from the gas", "what_changes": "the number of ligands already lost", "here": 1}], "method": {"slab": "The slab was cut from the bulk crystal, with five atomic planes. Its lowest layers are held at the bulk's places, and their cut bonds are capped with H. Its top was annealed with the learned potential PET-MAD-S 1.6, and r²SCAN+rVV10 then chose among several forms. The cell has r²SCAN+rVV10's own lattice constants. This is the cleaved face, whose threefold Si and twofold N atoms have states in the gap. The crystal's own narrow channels run straight through the slab, to its held back. For this record DFT relaxed all but the 60 held atoms of the slab's 160 (TiSi₄₅C₈H₄₂N₆₄), in a periodic cell of 13.16 by 13.16 Å at 120° (1.50 nm²) that is 25 Å high. Any DFT that went into making the slab beforehand, as for its lattice constants, was done in our DFT code, another plane-wave PAW code.", "dft": "Plane-wave PAW DFT in VASP 6.6.1, with a cutoff of 500 eV, the Γ point alone, Gaussian smearing of 0.01 eV and a dipole correction. The PAW datasets are VASP's C_GW_new, H_GW, N_GW_new, Si and Ti_sv_GW, whose projectors are applied in real space on slabs. Structures were converged on r²SCAN+rVV10's own forces, to 0.03 eV/Å unless a doubt says otherwise, by our optimiser, in which a learned potential only chooses the next point. Each energy is then a single point from a fresh start, with its total moment held at a whole number. Where a closed shell on a slab had orbitals that polarise easily, or a narrow gap, a start with opposed moments was tried too, and a triplet if that won, if the gap was narrow or, in r²SCAN+rVV10, if one atom had filled and empty levels close together. A molecule with a small gap was tried at other total moments. Other methods began from r²SCAN+rVV10's moments, and on a slab kept an open shell's total. The lowest state is given, and that search can miss a lower one. The values in HSE06-D3(BJ), rev-vdW-DF2 and RPBE are such single points on r²SCAN+rVV10's structures, and not those methods' own minima or saddles. RPBE has no dispersion term, so can put a state that dispersion binds, as it does a large adsorbed molecule, far too high. Short launches in RPBE start each run, seed its spins, and print the charges of r²SCAN+rVV10's orbitals, which they then hold still. Their energies and forces, of which VASP can warn, aren't used.", "search": "Paths were searched with the potential PET-MAD (PET-MAD-S 1.6, learned from r²SCAN without spin), with D3(BJ) added. From 24 choices of reacting atoms it relaxed 207 poses with the bonds half made, tried to climb from 39 of them to saddles, and drove the bonds from 20 other starts, and found 16 paths, repeats included. The choices were of these sorts: towards a Si atom bonded to four N, with the Ti brought to an N atom bonded to three Si; towards a Si atom bonded to four N; towards a Si atom bonded to three N, with the Ti brought to an N atom bonded to three Si; towards a Si atom bonded to three N. A second learned potential made 168 further searches for saddles. The path that is given began as the second potential's proposal. 6 of the lowest paths were then tried in DFT. The record gives one that runs downhill from the gas if there is one, and otherwise the lowest, preferring those without side reactions. Each saddle has a negative curvature in DFT, and was followed down on both sides. A lower path, or another reaction altogether, may exist.", "zero_point_terms": "They are harmonic, from the vibrations of 16 atoms at and around the reacting bonds, with all the others held. Each is for r²SCAN+rVV10's own states, and needn't suit a method whose value is between others. DFT's are from central differences of 0.03 Å, which soften the turning of an X–H, so that a free H₂'s or HF's reads up to about 200i cm⁻¹. "}, "known_errors": ["This sort of step hasn't been checked against measurements. Where 17 of our saddles' energies from the gas were set against experiments, mostly for small molecules on silicon and metals, r²SCAN+rVV10 was off by 0.38 eV on average (70% of their mean size), and too low in 16. On the same structures the error was 0.30 eV (55%) in rev-vdW-DF2, 0.28 eV (51%) in RPBE. These checks, and any counts of repeated searches, are from calculations in our DFT code, another code. On our DFT code's structures for 81 cases, VASP's barriers and energies differed from that code's by a mean 0.016 eV in r²SCAN+rVV10 (1.4% of their mean size), by 0.009 eV or less in HSE06-D3(BJ) and RPBE (under 1%), and by 0.031 eV in rev-vdW-DF2 (3%). In the 38 quickest of 64 cases that were repeated whole, r²SCAN+rVV10's values differed by a median 0.013 eV (1%). But three of those searches ended with another path or site, and had values up to fourfold, or 1.5 eV, apart.", "In 97 random steps of this kind, searched with one potential, a second search with twice the tries found a path more than 0.1 eV lower, or one with no barrier, in 16, where barriers averaged 0.9 eV. Three slower ones hadn't ended, and neither search can find a mechanism that wasn't among its routes.", "In our DFT code, a finer k-mesh moved barriers and reaction energies by under 0.01 eV on average (under 1%), and by 0.17 eV at most.", "Energies are electronic ones, extrapolated to no smearing, with no zero-point, thermal or entropy terms and no spin–orbit coupling. They hold for this slab and coverage, and the slab's size wasn't varied for this case."], "doubts": ["Some of these results are doubtful; see the notes after them."], "reacting_bonds": {"site_and_mechanism": "towards a Si atom bonded to four N, with the Ti brought to an N atom bonded to three Si (as the search began, since a pair that it drew together doesn't meet on the path)", "bonds_to_break": ["Ti124–N144"], "pairs_that_the_search_drew_together": ["Ti124–N96"], "bonds_free_to_break_or_stay": ["N96–Si93"]}, "outcome": "One saddle was found on the path.", "values": [{"quantity": "barrier", "definition": "The energy of the saddle less that of the path's start.", "eV": {"r²SCAN+rVV10": 0.65, "HSE06-D3(BJ)": 0.65, "rev-vdW-DF2": 0.62, "RPBE": 0.65}, "agreement": "The slab's 3 methods with dispersion span 0.03 eV, or 5% of r²SCAN+rVV10's value.", "zero_point_term_to_add_eV": {"r²SCAN+rVV10": -0.04}}, {"quantity": "reverse barrier", "definition": "The energy of the saddle less that of the path's end.", "eV": {"r²SCAN+rVV10": 0.01, "HSE06-D3(BJ)": 0.0, "rev-vdW-DF2": 0.02, "RPBE": 0.01}, "agreement": "The slab's 3 methods with dispersion span 0.02 eV.", "zero_point_term_to_add_eV": {"r²SCAN+rVV10": 0.0}}, {"quantity": "reaction energy"}], "rate_constants": {"about": "log₁₀ of rates in s⁻¹ over one saddle at one site, by harmonic transition-state theory. Each takes its method's energies, and r²SCAN+rVV10's quantum vibrations of the atoms that the zero-point terms cover, with those under 50 cm⁻¹ raised to that. The spread is that of the methods with dispersion. It isn't the whole error, since tunnelling, other paths, anharmonic motion and the other atoms' entropy are left out. None is given where a barrier is too low for the theory, or from a molecule that the method binds by under 3kT. They haven't been checked against measurements, and aren't rates of growth or etching.", "tables": [{"of": "From the path's start over the saddle.", "rates": [{"celsius": 100, "log10_per_second": {"r²SCAN+rVV10": 4.7, "HSE06-D3(BJ)": 4.6, "rev-vdW-DF2": 5.0, "RPBE": 4.6}, "spread_in_decades": 0.4}, {"celsius": 200, "log10_per_second": {"r²SCAN+rVV10": 6.4, "HSE06-D3(BJ)": 6.4, "rev-vdW-DF2": 6.7, "RPBE": 6.4}, "spread_in_decades": 0.3}, {"celsius": 300, "log10_per_second": {"r²SCAN+rVV10": 7.6, "HSE06-D3(BJ)": 7.5, "rev-vdW-DF2": 7.8, "RPBE": 7.5}, "spread_in_decades": 0.3}, {"celsius": 400, "log10_per_second": {"r²SCAN+rVV10": 8.4, "HSE06-D3(BJ)": 8.4, "rev-vdW-DF2": 8.6, "RPBE": 8.4}, "spread_in_decades": 0.2}]}]}, "notes": ["HSE06-D3(BJ)'s exact exchange is on VASP's coarser grid (PRECFOCK = Fast). "], "states": {"about": "All of these are r²SCAN+rVV10's, unless a key names another method. An atom's number is its place in the cell, and a bonded neighbour is any atom within about 1.3 times the sum of the covalent radii, which at a saddle can be a mere contact. Energies count from the surface before the step, with any arriving gas far away. An imaginary wavenumber is from DFT's curvature along a direction that the optimiser's model gave, so its size is roughly a lower limit. A slab's gap and edges are those of the whole thin slab at its k-points, surface states and underside included, so they aren't the material's own. The dipole is the whole cell's, and is positive where its positive end is on top. Bader's charges are from VASP's smooth valence density, in basins that critic2 found, and in tests lay up to 0.23 e from those of our DFT code (about 6% of Si's, and 10% of H's). ", "in_order": [{"state": "the surface before the step", "is": "a minimum", "energy_eV": 0.0, "lengths_Å": {"Ti124–N144": 2.33, "Ti124–N96": 4.46, "N96–Si93": 1.79}, "bonded_neighbours_Å": {"Si93": "N103 1.71, N78 1.73, N144 1.78, N96 1.79", "N96": "Si90 1.72, Si87 1.74, Si93 1.79", "Ti124": "N153 1.93, N101 2.08, N103 2.16, N99 2.16, N135 2.28, N144 2.33", "N144": "C143 1.47, C145 1.49, Si93 1.78, Ti124 2.33"}, "bader_charges_e": {"Si93": 3.05, "N96": -2.3, "Ti124": 2.1, "N144": -1.5}, "gap_eV": {"r²SCAN+rVV10": 1.11, "HSE06-D3(BJ)": 2.17}, "band_edges_from_the_vacuum_eV": {"r²SCAN+rVV10": {"highest_filled": -4.24, "lowest_empty": -3.13}, "HSE06-D3(BJ)": {"highest_filled": -4.81, "lowest_empty": -2.64}}, "dipole_e_Å": 0.07}, {"state": "the path's start", "is": "a minimum", "energy_eV": -1.71, "lengths_Å": {"Ti124–N144": 2.4, "Ti124–N96": 4.45, "N96–Si93": 1.77}, "bonded_neighbours_Å": {"Si93": "N103 1.71, N78 1.73, N96 1.77, N144 1.80", "N96": "Si90 1.72, Si87 1.74, Si93 1.77", "Ti124": "N101 1.99, N99 1.99, N103 2.03, N135 2.32, N153 2.37, N144 2.40, Si85 2.74, Si89 2.77", "N144": "C143 1.47, C145 1.48, Si93 1.80, Ti124 2.40"}, "bader_charges_e": {"Si93": 3.05, "N96": -2.3, "Ti124": 2.08, "N144": -1.5}, "gap_eV": {"r²SCAN+rVV10": 0.98, "HSE06-D3(BJ)": 2.01}, "dipole_e_Å": 0.1, "other_bonds_since_the_reactants": "Si85–N153 formed, and Ti124–N153 parted"}, {"state": "the saddle", "is": "a saddle", "energy_eV": -1.06, "lengths_Å": {"Ti124–N144": 2.94, "Ti124–N96": 4.62, "N96–Si93": 1.78}, "bonded_neighbours_Å": {"Si93": "N103 1.73, N144 1.75, N78 1.77, N96 1.78", "N96": "Si90 1.71, Si87 1.73, Si93 1.78", "Ti124": "N99 1.93, N101 1.99, N103 2.02, N135 2.37, N153 2.38, H149 2.10, C145 2.42, Si85 2.71, Si89 2.74", "N144": "C145 1.43, C143 1.46, Si93 1.75"}, "bader_charges_e": {"Si93": 3.06, "N96": -2.3, "Ti124": 2.03, "N144": -1.52}, "gap_eV": {"r²SCAN+rVV10": 1.08, "HSE06-D3(BJ)": 2.08}, "dipole_e_Å": 0.15, "other_bonds_since_the_reactants": "Si85–N153, Ti124–C145 and Ti124–H149 formed, and Ti124–N153 parted"}, {"state": "the path's end", "is": "a minimum", "energy_eV": -1.07, "lengths_Å": {"Ti124–N144": 2.96, "Ti124–N96": 4.62, "N96–Si93": 1.77}, "bonded_neighbours_Å": {"Si93": "N103 1.73, N144 1.75, N78 1.76, N96 1.77", "N96": "Si90 1.71, Si87 1.73, Si93 1.77", "Ti124": "N99 1.93, N101 1.99, N103 2.02, N135 2.37, N153 2.37, H149 2.11, C145 2.42, Si85 2.70, Si89 2.74", "N144": "C145 1.43, C143 1.46, Si93 1.75"}, "bader_charges_e": {"Si93": 3.06, "N96": -2.3, "Ti124": 2.03, "N144": -1.53}, "gap_eV": {"r²SCAN+rVV10": 1.09, "HSE06-D3(BJ)": 2.09}, "dipole_e_Å": 0.16, "other_bonds_since_the_reactants": "Si85–N153, Ti124–C145 and Ti124–H149 formed, and Ti124–N153 parted"}]}, "structures": {"about": "Positions in Å of the reacting groups and the atoms that hold them, with the vacuum along +z. The slab is periodic in its plane, so two bonded atoms may be printed a cell apart. The minima and saddles are r²SCAN+rVV10's.", "the path's start": "N78 -6.34 8.80 11.54; Si85 -5.01 13.55 13.00; Si87 -5.17 6.17 12.76; Si89 -9.28 11.63 13.03; Si90 -2.65 7.57 12.75; Si93 -5.42 8.98 13.00; N96 -4.31 7.61 13.21; N99 -6.68 13.23 12.86; N101 -8.10 10.36 12.90; N103 -4.90 10.60 12.85; Ti124 -6.59 11.41 13.66; N135 -8.54 12.26 14.57; C143 -7.14 8.31 15.15; N144 -6.14 9.26 14.62; C145 -5.05 9.33 15.62; H149 -4.20 9.87 15.22; N153 -4.86 12.73 14.60", "the saddle": "N78 -6.33 8.80 11.57; Si85 -4.97 13.60 12.98; Si87 -5.17 6.15 12.73; Si89 -9.29 11.69 13.00; Si90 -2.66 7.56 12.75; Si93 -5.46 8.93 13.10; N96 -4.31 7.57 13.19; N99 -6.67 13.33 12.85; N101 -8.10 10.41 12.92; N103 -4.99 10.58 12.91; Ti124 -6.62 11.56 13.62; N135 -8.63 12.41 14.53; C143 -6.50 7.73 15.51; N144 -6.08 8.89 14.73; C145 -6.28 10.08 15.50; H149 -5.52 10.84 15.26; N153 -4.81 12.79 14.56", "the path's end": "N78 -6.33 8.80 11.57; Si85 -4.97 13.60 12.98; Si87 -5.17 6.15 12.73; Si89 -9.29 11.69 13.00; Si90 -2.65 7.56 12.75; Si93 -5.46 8.92 13.09; N96 -4.31 7.58 13.18; N99 -6.67 13.33 12.85; N101 -8.10 10.41 12.92; N103 -5.00 10.58 12.91; Ti124 -6.62 11.55 13.62; N135 -8.64 12.41 14.53; C143 -6.46 7.66 15.47; N144 -6.08 8.86 14.72; C145 -6.30 10.05 15.49; H149 -5.54 10.82 15.27; N153 -4.82 12.78 14.56"}, "notes_on_the_results": {"doubts": ["At the saddle none of the step's own bonds is clearly forming or breaking: each is either well beyond a bond's length or little changed by the unstable mode, in which H147 moves most. So it's either a very loose saddle or that of another motion on the way, such as a group's turning. Values that rest on it are this path's, and a better path may lie lower."]}, "run_times": ["search for the lowest product with the learned potential PET-MAD and D3(BJ), 3 runs (160 atoms): 836 to 1,838 s each on 16 vCPUs (AMD EPYC).", "first guesses at the step's saddles with the learned potential PET-MAD and D3(BJ), 2 runs (160 atoms): 576 to 982 s each on 16 vCPUs (AMD EPYC, Intel Xeon).", "relaxations with a learned potential, and not DFT, 2 runs (160 atoms): 31 to 96 s each on one shared H100.", "checks of the proposed structures with the learned potential PET-MAD and D3(BJ), 2 runs (160 atoms): 38 to 276 s each on 8 vCPUs (AMD EPYC).", "r²SCAN+rVV10 relaxation in VASP, with the learned potential PET-MAD choosing the steps, 10 runs (123 to 160 atoms): 368 to 8,520 s each on 32 vCPUs (AMD EPYC, Intel Xeon).", "r²SCAN+rVV10 single point in VASP, after a rough start in RPBE, 13 runs (123 to 160 atoms): 283 to 6,766 s each on 32 vCPUs (AMD EPYC, Intel Xeon).", "r²SCAN+rVV10 relaxation of a molecule in VASP, with the learned potential PET-MAD choosing the steps, 2 runs (37 atoms): 984 to 5,798 s each on 8 vCPUs (AMD EPYC).", "r²SCAN+rVV10 single point of a molecule in VASP, after a rough start in RPBE (37 atoms): 748 s on 8 vCPUs (AMD EPYC).", "search for the step's paths with the learned potential PET-MAD and D3(BJ) (160 atoms): 4,157 s on 16 vCPUs (Intel Xeon).", "searches for saddles and their ends with a learned potential, and not DFT, 3 runs (160 atoms): 27 to 182 s each on one shared H100.", "turning groups about their bonds, with no energies: 5 s on 4 vCPUs (AMD EPYC).", "r²SCAN+rVV10 search for saddles and their ends in VASP, with the learned potential PET-MAD choosing the steps (160 atoms): 8,226 s on 32 vCPUs (Intel Xeon).", "rev-vdW-DF2 single point in VASP, after a rough start in RPBE, 4 runs (160 atoms): 668 to 1,141 s each on 16 vCPUs (AMD EPYC, Intel Xeon).", "RPBE single point in VASP, after a rough start in RPBE, 4 runs (160 atoms): 519 to 901 s each on 16 vCPUs (AMD EPYC, Intel Xeon).", "HSE06-D3(BJ) single point in VASP, after a rough start in RPBE, 4 runs (160 atoms): 2,025 to 11,879 s each on 32 vCPUs (AMD EPYC, Intel Xeon).", "r²SCAN+rVV10 force constants by finite differences in VASP, 4 runs (160 atoms): 9,663 to 16,517 s each on 32 vCPUs (AMD EPYC, Intel Xeon)."]}